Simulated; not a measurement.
{"formula": "Mg11Cu4Zn9", "space_group": "Cmmm", "property": "relaxed structure and formation energy", "method": {"name": "r²SCAN", "program": "dft", "known_error": "On alloys and other crystals with few anions or none in our tests, it missed measured formation enthalpies by 0.05 eV per atom and volumes by 1.5% on average. Its competing phases and elements may have used any of our builds. Put on one zero, their energies agreed within 0.13 meV per atom in nine of ten, but about one magnetic run in fifty ended in another state."}, "notes": ["The hull is built from a list of measured and predicted phases of these elements, in the same method. Most of those were relaxed by a learned potential and then loosely by DFT, which in a few left the potential's cell as it was.", "In our tests the cohesive energies of 22 transition metals missed by 0.4 eV per atom on average, and a compound carries its elements' errors in proportion.", "The states at the Fermi level are averaged over about 0.1 eV.", "A label such as Mg1 counts that element's sites, in the structure's order.", "The formation energy is relative to hcp Mg, fcc Cu and hcp Zn.", "Our list of phases has no other structure of this formula, so none was compared."], "structure": {"cell": {"a": 12.938, "b": 19.501, "c": 3.168}, "sites": [["Mg", "2a", 0, 0, 0], ["Mg", "4g", 0.301, 0, 0], ["Mg", "4i", 0, 0.1606, 0], ["Mg", "4i", 0, 0.3696, 0], ["Mg", "8p", 0.2341, 0.1748, 0], ["Cu", "8q", 0.1519, 0.3998, 0.5], ["Zn", "2c", 0.5, 0, 0.5], ["Zn", "8q", 0.1028, 0.2669, 0.5], ["Zn", "8q", 0.1481, 0.0698, 0.5]], "relaxed_in": "r²SCAN", "before_relaxation": {"source": "a calculated one from the Alexandria database", "space_group": "Cmmm", "cell": {"a": 12.52, "b": 19.132, "c": 3.482}, "sites": [["Mg", "2a", 0, 0, 0], ["Mg", "4g", 0.2916, 0, 0], ["Mg", "4i", 0, 0.1639, 0], ["Mg", "4i", 0, 0.3634, 0], ["Mg", "8p", 0.2417, 0.1712, 0], ["Cu", "8q", 0.1467, 0.4031, 0.5], ["Zn", "2c", 0.5, 0, 0.5], ["Zn", "8q", 0.1091, 0.2621, 0.5], ["Zn", "8q", 0.1407, 0.0741, 0.5]]}}, "values": {"formation_energy_eV_per_atom": -0.067, "energy_above_hull_meV_per_atom": 96, "cohesive_energy_eV_per_atom": 2.05, "band_gap_eV": 0.0, "states_at_fermi_level_per_eV_per_atom": 0.29, "unenhanced_sommerfeld_coefficient_mJ_per_K2_per_mol_of_atoms": 0.69, "density_g_per_cm3": 4.61, "volume_Å3_per_atom": 16.65, "magnetic_order": "none", "dimensions_of_bonding": 3, "is_polar": false, "nearest_neighbours_Å": {"Mg–Cu": 2.59, "Cu–Zn": 2.65, "Mg–Zn": 2.82}, "neighbours": {"Mg1": "8 Zn at 2.83 Å and 4 Mg (2 at 3.13 and 2 at 3.17 Å) [cuboctahedron]", "Mg2 and Mg4": "4 Cu at 2.59 Å and 6 Zn at 2.88 to 3.02 Å", "Mg3": "8 Zn (4 at 2.93 and 4 at 3.05 Å) and 5 Mg (2 at 3.04, 1 at 3.13 and 2 at 3.17 Å)", "Mg5": "2 Cu at 2.61 Å, 6 Zn (2 at 2.82, 2 at 2.87 and 2 at 2.94 Å) and 4 Mg (1 at 2.96, 1 at 3.04 and 2 at 3.17 Å)", "Cu": "6 Mg (4 at 2.59 and 2 at 2.61 Å) and 3 Zn (1 at 2.65, 1 at 2.67 and 1 at 2.77 Å)", "Zn1": "4 Cu at 2.77 Å, 8 Mg (4 at 3.00 and 4 at 3.02 Å) and 2 Zn at 3.17 Å", "Zn2 and Zn3": "3 Zn (1 at 2.66 to 2.72 and 2 at 3.17 Å), 1 Cu at 2.65 to 2.67 Å and 8 Mg at 2.82 to 3.05 Å [anticuboctahedron]"}, "shortest_distances_of_other_pairs_Å": {"Cu–Cu": 3.17}, "lowest_mixture_of_other_formulas": [{"formula": "Mg2CuZn3", "space_group": "R-3m", "share_of_atoms": 0.625, "formation_energy_eV_per_atom": -0.198, "structure_is_from": "Alexandria"}, {"formula": "MgCuZn", "space_group": "Imma", "share_of_atoms": 0.188, "formation_energy_eV_per_atom": -0.208, "structure_is_from": "the Materials Project"}, {"formula": "Mg", "share_of_atoms": 0.188}], "energy_above_that_mixture_meV_per_atom": 96}, "notes_on_the_results": {"notes": ["DFT reaches this structure both by itself and after a learned potential has taken the relaxation's first steps. No distortion of lower symmetry was looked for, except any that an order of spins or orbitals brings, so the crystal may be unstable against one.", "No lower state came from starting with parallel spins."]}, "run_times": {"relaxation_and_ground_state": ["The learned potential PET-MAD, first guess at the structure, which DFT may not use (24 atoms): 16 s on 4 vCPUs (Intel Xeon).", "r²SCAN single point, 2 runs (24 atoms, 24 k-points, spin-polarised): 51 to 74 s each on 4 vCPUs (Intel Xeon).", "r²SCAN single point, 4 runs (24 atoms): from 17 s to 30 s (both of those: 99 k-points, spin-polarised, light settings) on 16 vCPUs (Intel Xeon), summing to 86 s.", "r²SCAN relaxation, 4 runs (24 atoms): from 13 s (48 k-points, 2 steps) to 33 s (216 k-points, 4 steps) on 16 vCPUs (Intel Xeon), summing to 1.9 min.", "r²SCAN single point with band energies (24 atoms, 108 k-points, bands at 130 k-points): 57 s on 16 vCPUs (Intel Xeon).", "Together these used 77 vCPU-minutes."]}}